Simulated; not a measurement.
{"formula": "CoTiO3", "space_group": "R-3", "property": "the gap and the moments in a hybrid functional", "method": {"name": "a hybrid functional, starting from the crystal as relaxed in r²SCAN+U (U = 2.3 eV on Co and 1.4 eV on Ti)", "program": "dft", "settings": {"hybrid": "r2SCANh"}, "run_in": "r²SCANh", "as_run": ["The DFT code calculated the crystal as relaxed in r²SCAN+U, with no atom moved and in its magnetic order, in r²SCANh, which has 10% exact exchange at every range, with the rest of exchange and correlation from r²SCAN."], "in_general": "Bands and any moments are made self-consistent in the hybrid from the ground state's magnetic order, with atoms held and without spin–orbit coupling. The less a crystal screens, the more exact exchange it needs. In our tests against 125 nonmagnetic solids' measured gaps, HSE06 was mostly nearer where PBE0 gave under 5 eV, which averaged 0.5 too wide. PBE0 was nearer above. Beyond 6.5 eV both fell short. The DFT code gives the levels and the moments, and our own scripts find the band edges among them."}, "notes": ["The DFT code calculated the crystal as relaxed in r²SCAN+U, with no atom moved and in its magnetic order, in r²SCANh, which has 10% exact exchange at every range, with the rest of exchange and correlation from r²SCAN."], "values": {"band_gap_by_r²SCANh_in_eV": 2.94}, "structure": {"cell": {"a": 5.08, "c": 13.897}, "sites": [["Co", "6c", 0, 0, 0.1432], ["Ti", "6c", 0, 0, 0.3546], ["O", "18f", 0.0183, 0.3719, 0.9208]], "relaxed_in": "r²SCAN+U (U = 2.3 eV on Co and 1.4 eV on Ti)", "starting_structure": "a measured one from the Crystallography Open Database"}, "notes_on_the_results": {"notes": ["Band gap (r²SCANh): 2.94 eV, indirect. The least direct gap is 2.95 eV. That is in the zone of the magnetic cell, which is twice as large as the crystal's primitive cell and folds its bands. r²SCAN+U's own gap is 2.88 eV, and its least direct gap is 2.90 eV.", "Moments in r²SCANh: Co 2.59 (2.59 before) μB, with a net moment of 0.00 μB per formula unit."]}, "run_times": {"this_calculation": ["r²SCANh single point, 2 runs (20 atoms, 32 k-points, spin-polarised): 53 to 88 s each on 16 vCPUs.", "PBEsol+U single point, 2 runs (20 atoms, 16 k-points, spin-polarised): 8 to 12 s each on 4 vCPUs (Intel Xeon).", "PBEsol+U search for the lowest filling of the orbitals (20 atoms, 16 k-points, spin-polarised, light settings): 83 s on 4 vCPUs (Intel Xeon).", "Together these used 44 vCPU-minutes."]}}